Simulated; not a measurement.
{"formula": "CoI2", "space_group": "P-3m1", "property": "relaxed structure and ground state", "method": {"name": "r²SCAN0", "program": "dft", "in_general": "The crystal is relaxed with density functional theory in a plane-wave PAW code, using r²SCAN0, a hybrid of r²SCAN with a quarter of exact exchange, with spin. DFT starts from a learned potential's guess (PET-MAD or PET-OMat) where that lies near the starting structure, and from the starting structure too where the guess goes far. A few collinear magnetic orders are tried wherever a moment survives, and the relaxation keeps the starting symmetry unless such an order lowers it. All this is at 0 K, for perfectly ordered crystals, without zero-point energy, spin–orbit coupling, a Hubbard U or long-range dispersion forces. Here r²SCAN relaxes each crystal first and searches its magnetic orders. r²SCAN0 then relaxes it again on a coarser k-mesh, and its energy is corrected to the usual mesh by the change that r²SCAN shows between the two. In HSE06, where we tested it, that leaves an error of about 2 meV per atom in an insulator, and up to 20 in a metal. Where both functionals give a crystal no moments and a gap of over 0.15 eV, and r²SCAN shows that the coarser mesh displaces its structure, that is corrected in the same way.", "caveats": ["The hcp Co that was compared keeps the crystal's symmetry. In our tests in HSE06, a state of its d orbitals with lower symmetry lay up to 0.11 eV per atom below that, though still above fcc Co."]}, "notes": ["The hcp Co that was compared keeps the crystal's symmetry. In our tests in HSE06, a state of its d orbitals with lower symmetry lay up to 0.11 eV per atom below that, though still above fcc Co."], "caution": "Some of these results are doubtful; see the notes after them.", "values": {"volume_Å3_per_atom": 33.37, "density_g_per_cm3": 5.19, "formation_energy_eV_per_atom": -0.77, "band_gap_eV": 4.11, "magnetic_order": "antiferromagnetic", "net_spin_moment_μB_per_formula_unit": 0.0, "largest_atomic_spin_moment_μB": 2.71}, "structure": {"cell": {"a": 4.073, "c": 6.969}, "sites": [["Co", "1a", 0, 0, 0], ["I", "2d", "1/3", "2/3", 0.2238]], "relaxed_in": "r²SCAN0", "starting_structure": "a calculated one from the Materials Project", "before_relaxation": {"space_group": "P-3m1", "cell": {"a": 3.892, "c": 6.634}, "sites": [["Co", "1a", 0, 0, 0], ["I", "2d", "1/3", "2/3", 0.2228]]}}, "measured": ["Measured at an unlisted temperature: a = 3.960 Å and c = 6.650 Å (Wyckoff, Crystal Structures, volume 1, 1963; COD 9009100). The relaxed volume is 10.9% larger. Only the cell is compared, since that entry's coordinates are uncertain."], "notes_on_the_results": {"notes": ["Relaxed CoI₂: space group P-3m1, 3 atoms in the primitive cell, 33.37 Å³ per atom, 5.19 g/cm³", "Neighbours: Co has 6 I at 2.82 Å [CoI₆ octahedron]. I has 3 Co at 2.82 Å.", "The strongest bonds, judged by their lengths, form layers, and the shortest contact between those is I–I at 4.51 Å.", "Formation energy: −0.770 eV per atom, from hcp Co (space group P6_3/mmc, antiferromagnetic in the lowest state that our search found in r²SCAN0, unlike the real metal) and solid I₂ (space group Cmce).", "Magnetism: antiferromagnetic, with no net moment. Spins are opposed in 1/3 of the Co–Co pairs at 4.07 Å. The spins form (012) layers 2.5 Å apart, two up and two down. The moments within atomic spheres, whose radii are about 0.4 of each atom's shortest bond and so grow with it, are Co ±2.71; I ±0.09 and ±0.03 μB. r²SCAN searched the magnetic orders from 23 collinear starts, and its best with opposed spins was then relaxed in r²SCAN0, as were parallel spins. In r²SCAN0 it lies 3.3 meV per Co below them. The hybrid's coarser k-mesh shifts r²SCAN's own difference between the two by 7 meV per Co, and may shift the hybrid's by much of that. So that difference isn't given as the energy between orders.", "r²SCAN had relaxed the crystal to 32.63 Å³ per atom.", "Band gap (r²SCAN0): 4.11 eV on the run's own k-mesh. The search for edges between its points didn't find this state of the orbitals again, so the gap may be smaller."], "on_the_method": {"caveats": ["The search for edges between its points didn't find this state of the orbitals again, so the gap may be smaller."]}}, "run_times": {"this_calculation": ["r²SCAN single point, 28 runs: from 3 s (3 atoms, 243 k-points, light settings) to 48 s (6 atoms, 144 k-points, spin-polarised, light settings) on 4 vCPUs, summing to 7.8 min.", "r²SCAN single point, 8 runs (12 atoms, spin-polarised): from 14 s (72 k-points, light settings) to 44 s (90 k-points) on 16 vCPUs, summing to 3.9 min.", "r²SCAN relaxation, 5 runs (spin-polarised): from 31 s (3 atoms, 450 k-points, 5 steps) to 2.4 min (6 atoms, 144 k-points, 10 steps) on 4 vCPUs, summing to 5.9 min.", "r²SCAN relaxation, 6 runs (spin-polarised): from 25 s (6 atoms, 288 k-points, 2 steps) to 8.8 min (12 atoms, 50 k-points, 12 steps) on 16 vCPUs, summing to 17 min.", "r²SCAN relaxation, with its SCF unconverged (12 atoms, 50 k-points, spin-polarised): 60 s on 16 vCPUs (AMD EPYC).", "r²SCAN0 single point, 4 runs (spin-polarised): from 19 s (3 atoms, 4×4×4 k-mesh) to 6.1 min (12 atoms, 16 k-points) on 16 vCPUs, summing to 12 min.", "PBEsol+U single point, 4 runs (spin-polarised): from 2 s (3 atoms, 36 k-points) to 15 s (12 atoms, 8 k-points) on 4 vCPUs (AMD EPYC), summing to 28 s.", "PBEsol+U search for the lowest filling of the orbitals, 2 runs (spin-polarised, light settings): 4 s (3 atoms, 36 k-points) and 31 s (12 atoms, 8 k-points) on 4 vCPUs (AMD EPYC).", "r²SCAN0 relaxation, 2 runs (spin-polarised): 4.4 min (3 atoms, 4×4×4 k-mesh, 6 steps) and 33 min (12 atoms, 16 k-points, 7 steps) on 16 vCPUs (AMD EPYC).", "r²SCAN single point with band energies, 2 runs (12 atoms, 90 k-points, spin-polarised): 41 s (bands at 31 k-points) and 56 s (bands at 78 k-points) on 16 vCPUs (AMD EPYC).", "r²SCAN0 single point with band energies (12 atoms, 30 k-points, bands at 5 k-points, spin-polarised): 7.0 min on 16 vCPUs (AMD EPYC).", "Together these used 22 vCPU-hours."]}}